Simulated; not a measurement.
{"formula": "Tl2CaMgBr6", "space_group": "R-3", "property": "relaxed structure and formation energy", "method": {"name": "r²SCAN+rVV10", "program": "our DFT code"}, "notes": ["The values with spin–orbit coupling rest on a further run, with no atom moved. All the others leave it out. In our tests on six compounds, our DFT code and VASP differed by 0.01 eV per atom on average in the coupling's effect on the formation energy.", "The hull is built from a list of measured and predicted phases of these elements, in the same method. Most of those were relaxed by a learned potential and then loosely by DFT, which in a few left the potential's cell as it was.", "Without spin–orbit coupling, which lowers free atoms of Tl, Pb, Bi and Po, the cohesive energy is too high.", "The formation energy is relative to hcp Tl, fcc Ca, hcp Mg and solid Br₂.", "Our list of phases has no other structure of this formula, so none was compared.", "Without spin–orbit coupling, the gap in r²SCAN+rVV10 of a halide of Tl or Pb is typically about 10% too narrow.", "With spin–orbit coupling a gap in r²SCAN+rVV10 is usually too narrow, so it needn't be nearer the real one than the gap without."], "structure": {"cell": {"a": 7.707, "c": 18.125}, "sites": [["Tl", "6c", 0, 0, 0.2631], ["Ca", "3a", 0, 0, 0], ["Mg", "3b", 0, 0, 0.5], ["Br", "18f", 0.0169, 0.4344, 0.2494]], "relaxed_in": "r²SCAN+rVV10", "before_relaxation": {"source": "a calculated one from the Alexandria database", "space_group": "R3", "cell": {"a": 7.766, "c": 19.022}, "sites": [["Tl", "3a", 0, 0, 0], ["Tl", "3a", 0, 0, 0.4987], ["Ca", "3a", 0, 0, 0.7248], ["Mg", "3a", 0, 0, 0.2244], ["Br", "9b", 0.0079, 0.4324, 0.9681], ["Br", "9b", 0.1034, 0.7513, 0.8062]]}}, "values": {"formation_energy_eV_per_atom": -1.566, "energy_above_hull_meV_per_atom": 38, "cohesive_energy_eV_per_atom": 3.33, "band_gap_eV": 4.14, "gap_is_direct": false, "least_direct_gap_eV": 4.18, "density_g_per_cm3": 5.09, "volume_Å3_per_atom": 31.08, "magnetic_order": "none", "formation_energy_with_spin_orbit_eV_per_atom": -1.527, "band_gap_with_spin_orbit_eV": 3.82, "least_direct_gap_with_spin_orbit_eV": 3.86, "dimensions_of_bonding": 3, "is_polar": false, "nearest_neighbours_Å": {"Mg–Br": 2.65, "Ca–Br": 2.85, "Tl–Br": 3.29}, "neighbours": {"Tl": "6 Br (3 at 3.29 and 3 at 3.55 Å) [3 more Br at 4.04 Å]", "Ca": "6 Br at 2.85 Å [CaBr₆ octahedron, angles 86 to 94°]", "Mg": "6 Br at 2.65 Å [MgBr₆ octahedron]", "Br": "1 Mg at 2.65 Å, 1 Ca at 2.85 Å and 2 Tl at 3.29 and 3.55 Å"}, "lowest_mixture_of_other_formulas": [{"formula": "TlCaBr3", "space_group": "Cmcm", "share_of_atoms": 0.5, "formation_energy_eV_per_atom": -1.785, "structure_is_from": "the Materials Project"}, {"formula": "TlMgBr3", "space_group": "Pnma", "share_of_atoms": 0.5, "formation_energy_eV_per_atom": -1.424, "structure_is_by_analogy": true}], "energy_above_that_mixture_meV_per_atom": 38}, "notes_on_the_results": {"notes": ["DFT reaches this structure both by itself and after a learned potential has taken the relaxation's first steps. No distortion of lower symmetry was looked for, except any that an order of spins or orbitals brings, so the crystal may be unstable against one.", "The crystal's relaxation began in space group R3 with 10 atoms in the primitive cell, and ended within 0.03 Å of the higher symmetry of space group R-3.", "Through its 6 Br, Tl shares a face with 1 Mg, edges with 3 Tl and 3 Ca, and corners with 3 Mg. Through its 6 Br, Ca shares edges with 6 Tl, and corners with 6 Mg. Through its 6 Br, Mg shares faces with 2 Tl, and corners with 6 Tl and 6 Ca.", "No moments survive from a start with parallel spins.", "The band gap is indirect, from a point near k = (0.18, −0.13, 0.99) to the zone-boundary point k = (0, 0, 1.5). At their nearest, the two edges' k-points lie 0.23 Å⁻¹ apart. The least direct gap lies at the zone-boundary point k = (0, 0, 1.5). Here k is in the reciprocal axes of the conventional cell."], "on_the_method": {"known_error": "On compounds with a large volume per atom in our tests, it missed measured formation enthalpies by 0.06 eV per atom and volumes by 1.7% on average. Its competing phases and elements may have used any of our builds. Put on one zero, their energies agreed within 0.13 meV per atom in nine of ten, but about one magnetic run in fifty ended in another state."}}, "run_times": {"relaxation_and_ground_state": ["The learned potential PET-MAD, first guess at the structure, which DFT may not use (10 atoms): 10 s on 4 vCPUs (Intel Xeon).", "Our DFT code, r²SCAN+rVV10 single point, 3 runs (10 atoms, 3×3×3 k-mesh): from 6 s to 15 s (spin-polarised) on 4 vCPUs (Intel Xeon), summing to 30 s.", "Our DFT code, r²SCAN+rVV10 relaxation, 3 runs (10 atoms): from 13 s (3×3×3 k-mesh, 3 steps) to 20 s (3×3×3 k-mesh, 7 steps) on 4 vCPUs (Intel Xeon), summing to 48 s.", "Our DFT code, r²SCAN+rVV10 relaxation (10 atoms, 5×5×5 k-mesh, 2 steps): 7 s on 16 vCPUs (Intel Xeon).", "Our DFT code, r²SCAN+rVV10 single point with band energies (10 atoms, 3×3×3 k-mesh, bands at 48 k-points): 10 s on 16 vCPUs (Intel Xeon).", "Our DFT code, r²SCAN+rVV10 single point with band energies, 2 runs (10 atoms, 3×3×3 k-mesh): 10 s (bands at 15 k-points) and 14 s (bands at 26 k-points) on 4 vCPUs (Intel Xeon).", "Our DFT code, r²SCAN+rVV10+SOC single point with band energies, 2 runs (10 atoms, 3×3×3 k-mesh): 12 s (bands at 9 k-points) and 20 s (with a search for the band edges over many further k-points) on 16 vCPUs (Intel Xeon).", "Together these used 21 vCPU-minutes."]}}